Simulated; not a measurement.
{"formula": "La2Mg3Cu9", "space_group": "C222", "property": "optical response and colour of a metal", "method": {"name": "r²SCAN", "program": "dft", "known_error": "In our tests on 21 metals, its reflectance near 633 nm missed the measured one by 4 percentage points in the median, but by 19 to 28 in copper, TiN and AuAl₂, and in an earlier test by 38 in VN."}, "notes": ["The spectrum is that of independent particles, without local fields or spin–orbit coupling. The free electrons' damping isn't calculated, but taken as 0.1 eV. The transitions between bands are smeared by 0.1 eV, and their lifetimes, which would smooth peaks and dips, are left out.", "A reflectance is a flat surface's at normal incidence, and the colour is that of its mirror reflection in daylight. They and ε are means over polarisations. The film is free-standing and has that mean ε, and the sunlight is AM1.5G. The sphere is far smaller than the wavelength, and a value for a range is a mean over photon energy.", "r²SCAN puts the filled d bands of Cu too high, so any transitions from them begin too low, in a true metal by some tenths of an eV. r²SCAN misplaces the f levels of La, so the transitions from or to them are unreliable.", "The lowest plasmon is taken as the first energy at which ε₁ rises through zero with an ε₂ under 2, or under 5 if that zero is sharp. The strongest peak of energy loss can lie far higher. Over 8 eV ε₁ often grazes zero, so the plasmon can be many eV wide, and another zero could have counted. Its energy hasn't been tested against measurement."], "structure": {"cell": {"a": 5.294, "b": 9.385, "c": 9.351}, "sites": [["La", "4k", 0.25, 0.25, 0.746], ["Mg", "2a", 0, 0, 0], ["Mg", "2b", 0, 0.5, 0], ["Mg", "2c", 0.5, 0, 0.5], ["Cu", "2d", 0, 0, 0.5], ["Cu", "4k", 0.25, 0.25, 0.0673], ["Cu", "4k", 0.25, 0.25, 0.4381], ["Cu", "8l", 0.2328, 0.0639, 0.2561]], "relaxed_in": "r²SCAN", "starting_structure": "a guess, made by putting other elements into another crystal's structure, and relaxing or resizing it with learned potentials"}, "values": {"unscreened_plasma_energy_of_free_electrons_eV": 3.93, "least_unscreened_plasma_energy_over_polarisations_eV": 3.69, "polarisation_of_plasmon_and_onset": "along a", "lowest_plasmon_eV": 12.07, "interband_onset_eV": null, "reflectance_percent": {"450 nm": 59, "550 nm": 58, "633 nm": 61, "650 nm": 63}, "permittivity_at_633_nm": {"ε1": -7.5, "ε2": 15}, "interband_ε2": {"0.5 eV": 92, "0.75 eV": 58, "1 eV": 43, "1.25 eV": 35, "1.5 eV": 23, "2 eV": 14, "3 eV": 9.8, "5 eV": 6.9}, "plasmonic_quality_−ε1/ε2_at_633_nm": 0.51, "colour_CIELAB": {"L*": 81, "a*": 1, "b*": 0, "C*": 2}, "sunlight_absorbed_by_an_opaque_piece_percent": 33, "daylight_through_a_10_nm_film_percent": 27, "width_of_hyperbolic_range_eV": 0.0, "absorption_of_a_small_sphere_in_water_um2_per_um3": {"400 to 700 nm": 19, "700 to 1350 nm": 4.3}, "mean_interband_ε2_from_800_to_2500_nm": 47}, "ground_state": {"method": "r²SCAN", "program": "dft", "energy_above_hull_meV_per_atom": 38, "magnetic_order": "none"}, "notes_on_the_results": {"notes": ["The free electrons' plasma energy is 3.93 eV (4.2 along a, 3.9 along b and 3.7 along c). The plasmon is given for light polarised along a, where the crystal conducts best. With the transitions between bands, the lowest plasmon lies at 12.07 eV, where that polarisation's ε₁ rises through zero and ε₂, with the free electrons' part, is 0.81.", "For light polarised along a, the ε₂ of the transitions between bands is already over 1 at 0.3 eV, the lowest energy that is looked at, so no onset is given. A clear window, in which it stays under 1 just above the plasmon, is looked for only where the plasmon lies under 5 eV.", "At 633 nm, by axis, ε is −11 + 13i along a, −6.3 + 15i along b and −4.7 + 16i along c. Depending on the polarisation, it reflects 69% along a, 59% along b and 57% along c, a contrast of 12 points.", "The absorption of a small sphere of it in water has no strong, clear peak between 0.5 and 5 eV, but rises to 76 μm² per μm³ by 5 eV. The sphere's plasmon needs ε₁ near −3.5 and a small ε₂."]}, "run_times": {"this_property": ["r²SCAN single point with independent-particle optics (14 atoms, 256 k-points, 209 bands, k·p interpolation between the k-points): 3.9 min on 4 vCPUs (AMD EPYC)."]}}